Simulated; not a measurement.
{"capacitor": "A film of tetragonal (P4mm) PbTiO₃ (001), 17 cation planes thick, ending in PbO, at −3% strain, between RuO₂-ended SrRuO₃(001) electrodes", "model": "It's a periodic stack at 0 K, which starts as one domain with abrupt, coherent interfaces, though the search may move their outermost anions. One slab of the electrode joins the film's top to the next image's bottom, which shorts the capacitor. The cell's area is 14.2 Å², each plane has 1 of the film's cations, and the electrodes are strained onto it. The strain is biaxial, and counted from the stress-free polar bulk. Below, the bulk is a crystal that is held at the film's lattice in the plane, and relaxed across it. All but three planes at each face of the film move sideways as one, so in its middle the octahedra can't tilt, nor the film polarise in its plane. Each electrode is centred on the fourfold axis of a simple perovskite's cell, and the stack is held to whatever symmetry it has.", "method": "Plane-wave PAW DFT in VASP 6.6.1 at 520 eV, with 6 irreducible k-points, Gaussian smearing of 0.15 eV and no spin. For each face the learned potential PET-MAD proposed structures, from the registries that keep a simple perovskite's fourfold axis, at one orientation of the electrode. The whole stack's atoms and its third cell vector were then relaxed in r²SCAN+rVV10, with PET-MAD proposing the steps. Every other method is a single point on that structure. A barrier is the distance from the Fermi level to the film's band edge, extrapolated to its outermost cations along the straight line of the electrostatic potential at its middle's atoms, whose slope is the field. In a polar (001) fluorite that line is fitted with a tail from each face, which falls to 31% a plane, so its field is the one that the middle would have without the faces' distortions. r²SCAN+rVV10's edges are those of a crystal that repeats the film's middle, on a Γ-centred mesh and without spin–orbit coupling. Each other method's edges are those, moved by its difference from r²SCAN+rVV10 in the bulk. r²SCAN+rVV10, PBEsol, LDA and RPBE, whose gaps are too small, are each self-consistent in the whole stack, as is TASK, whose gap is wider. The values with HSE06's edges keep r²SCAN+rVV10's potential and Fermi level in the stack. HSE06's shift of the bulk's edges is calculated with the PAW file Pb_d, and everything else with Pb_d_GW. The polarisation is the Berry phase of the crystal that repeats the middle, and the displacement field adds the electrons' response to the film's field, by PBEsol's optical permittivity. A layer's offset is null where it lacks a fifth or more of the bulk's anions. A contact is a pair within 1.2 times the sum of its covalent radii, and isn't a bond where anions lie between two metals.", "known_errors": "These ideal interfaces miss our marks against measured ones, which are rough, oxidised and full of defects. Our 52 barriers with HSE06's edges are a mean of 0.6 eV (28%) off, counting three that we couldn't calculate as wholly wrong, and their changes between electrodes 0.47 eV (94%), with 71% of signs right. In GaN the Fermi level always came out too near the valence band, by up to 1.2 eV. In our own tests, HSE06 in the whole stack differed from its edges alone by a mean of 0.15 eV, and by up to 0.7 (25%). An electrode twice as thick moved two stacks' barriers by up to 0.07 eV (3%), and Quantum ESPRESSO matched VASP's PBEsol barriers to a mean of 0.01 eV (under 1%). The barriers' changes on switching also miss our mark. Eight are a mean of 0.7 eV (130%) from measured ones, which is worse than guessing no change. SrRuO₃'s screening length on BaTiO₃ is 2.1 and 3.4 times two measured ones. An electrode twice as thick moved two stacks' changes by 0.05 eV (14 and 10%). Faces of nearly the same energy can have very different barriers, and the search can miss a lower one. Between HfO₂, Hf₀.₅Zr₀.₅O₂ and ZrO₂ on one electrode, beyond the usual shift between those films, 30% of the barriers differed by over 0.25 eV (14% of their mean), and the worst by 2.5 eV, which can reverse the change on switching. So such a difference may come from the face that was found, and not from the film or electrode.", "numerical_checks": "The relaxation took 9 DFT points, and left a largest force of 0.035 eV/Å. A single point with spin ended with moments of up to 1.72 µB, on Ru, and an energy 0.246 eV a cell lower. A finer k-mesh moves PBEsol's barriers by up to 0.061 eV (3.5% of its gap), and the voltage across the film from -1.712 to -1.601 V (by 7%). Spin moves r²SCAN+rVV10's barriers by up to 0.167 eV (8.0% of its gap), and the voltage across the film from -2.021 to -1.835 V (by 9%).", "doubts": ["Some of these results are doubtful; see the notes after them."], "the_film's_bulk": {"lattice": "held at the film's in the plane", "atoms_in_its_cell": 5, "that_cell's_r²SCAN+rVV10_edges_A": [3.762, 3.762, 4.567], "angles_deg": [90.0, 90.0, 90.0], "gaps_eV": {"r²SCAN+rVV10": 2.1, "PBEsol": 1.75, "LDA": 1.69, "RPBE": 1.84, "TASK": 2.62, "HSE06": 3.02}, "the_polar_phase's_r²SCAN+rVV10_polarisation_across_the_film_uC_per_cm2": 117.7, "its_PBEsol_optical_permittivity": 6.36}, "the_electrodes": {"crystal": "cubic perovskite SrRuO₃", "face": "RuO₂-ended SrRuO₃(001)", "r²SCAN+rVV10_bulk_a_b_c_A": [3.919, 3.919, 3.919], "principal_strains_to_fit_the_film_percent": [-4.0, -4.0], "atomic_planes": 7, "atoms_in_its_first_plane": {"Ru": 1, "O": 2}}, "on_switching": {"about": "The downward state is the upward one inverted. Each electrode keeps one registry in both polarities, but its bonding can change. The effective screening length is ε₀ times the barrier's change over the displacement field's, and is negative where that bonding outweighs the imperfect screening.", "either_electrode": {"electron_barrier_with_the_polarisation_pointing_away_less_towards_it_eV": {"the_methods_agree_in_sign": "yes", "PBEsol_on_a_finer_k-mesh": 1.6, "r²SCAN+rVV10_with_spin": 1.84}}}, "polarised_upwards": {"outcome": "It stays polar, with 90% of the bulk's polarisation across its middle.", "between_the_outermost_cation_planes_A": 35.71, "barriers_at_the_bottom_and_top_eV": {"HSE06's edges on r²SCAN+rVV10's line-up": {"for_electrons": [2.31], "for_holes": [0.66]}, "r²SCAN+rVV10": {"for_electrons": [1.75, -0.27], "for_holes": [0.31, 2.33]}, "PBEsol": {"for_electrons": [1.41, -0.3], "for_holes": [2.01]}, "LDA": {"for_electrons": [1.35, -0.31], "for_holes": [0.3, 1.96]}, "RPBE": {"for_electrons": [1.49], "for_holes": [0.3, 2.09]}, "TASK": {"for_electrons": [2.08, -0.26], "for_holes": [0.49, 2.83]}, "PBEsol_on_a_finer_k-mesh": {"for_electrons": [1.36, -0.24], "for_holes": [0.34, 1.94]}, "r²SCAN+rVV10_with_spin": {"for_electrons": [1.59, -0.25], "for_holes": [0.48, 2.31]}}, "r²SCAN+rVV10_in_the_middle": {"upward_polarisation_of_its_structure_at_no_field_uC_per_cm2": 105.7, "upward_displacement_field_uC_per_cm2": 102.5, "strain_across_the_film_percent": -1.9}, "r²SCAN+rVV10_cation_planes_from_the_bottom": {"height_A": [0.0, 2.12, 4.48, 6.59, 8.96, 11.06, 13.43, 15.54, 17.91, 20.02, 22.39, 24.5, 26.87, 28.98, 31.34, 33.44, 35.71], "cations'_offset_above_their_layer's_anions_A": [0.56, 0.44, 0.59, 0.44, 0.59, 0.44, 0.59, 0.44, 0.59, 0.44, 0.6, 0.45, 0.59, 0.45, 0.58, 0.44, 0.49], "that_offset_in_the_bulk_A": [0.71, 0.5, 0.71, 0.5, 0.71, 0.5, 0.71, 0.5, 0.71, 0.5, 0.71, 0.5, 0.71, 0.5, 0.71, 0.5, 0.71], "states_at_the_Fermi_level_per_eV_and_cation": [0.11, 0.012, 0.0014, 0.00018, 1.1e-05, 2.3e-06, 1.6e-07, 1.1e-07, 8.2e-07, 1.1e-06, 1.1e-05, 3.5e-05, 0.00017, 0.0042, 0.0044, 0.27, 0.13], "cations'_mean_Bader_charge_e": [1.46, 2.27, 1.43, 2.27, 1.43, 2.27, 1.43, 2.27, 1.43, 2.27, 1.43, 2.27, 1.43, 2.27, 1.43, 2.26, 1.41]}, "r²SCAN+rVV10_interfaces": {"bottom": {"outermost_cations_to_the_electrode's_first_plane_A": 2.58, "that_plane's_buckling_A": 0.15, "outermost_non-metals'_heights_beyond_those_cations_A": {"O": [0.56]}, "contacts_from_the_film_to_the_electrode": [{"pair": "O–Ru", "per_nm2": 7.1, "shortest_and_mean_A": [1.91, 1.91]}], "Bader_charge_of_the_electrode's_nearer_half_e_per_nm2": 0.77, "outermost_non-metals'_mean_Bader_charges_e": {"O": -1.03}, "search": "Of 2 structures relaxed on PET-MAD, no other was distinct and low enough to try in DFT."}, "top": {"outermost_cations_to_the_electrode's_first_plane_A": 1.71, "that_plane's_buckling_A": 0.24, "outermost_non-metals'_heights_beyond_those_cations_A": {"O": [-0.49]}, "contacts_from_the_film_to_the_electrode": [{"pair": "O–Ru", "per_nm2": 7.1, "shortest_and_mean_A": [2.36, 2.36]}, {"pair": "Pb–O", "per_nm2": 28.3, "shortest_and_mean_A": [2.49, 2.49]}, {"pair": "Pb–Ru", "per_nm2": 28.3, "shortest_and_mean_A": [3.25, 3.25]}, {"pair": "Pb–Sr", "per_nm2": 7.1, "shortest_and_mean_A": [4.0, 4.0]}], "Bader_charge_of_the_electrode's_nearer_half_e_per_nm2": -3.76, "outermost_non-metals'_mean_Bader_charges_e": {"O": -1.18}, "search": "Of 2 structures relaxed on PET-MAD, no other was distinct and low enough to try in DFT."}}, "r²SCAN+rVV10_structure": {"formula": "Pb9O36Ti8Ru4Sr3", "cell_A": [[3.762, 0.0, 0.0], [0.0, 3.762, 0.0], [0.0, 0.0, 52.547]], "atoms_x_y_z_A": "O 0.00 1.88 -6.77; O 1.88 3.76 -6.77; Ru 1.88 1.88 -6.69; O 1.88 1.88 -4.71; Sr 0.00 3.76 -4.54; O 0.00 1.88 -2.63; O 1.88 3.76 -2.63; Ru 1.88 1.88 -2.47; O 1.88 1.88 -0.56; Pb 0.00 3.76 0.00; O 1.88 3.76 1.68; O 0.00 1.88 1.68; Ti 1.88 1.88 2.12; O 1.88 1.88 3.90; Pb 0.00 3.76 4.48; O 1.88 3.76 6.15; O 0.00 1.88 6.15; Ti 1.88 1.88 6.59; O 1.88 1.88 8.37; Pb 0.00 3.76 8.96; O 1.88 3.76 10.62; O 0.00 1.88 10.62; Ti 1.88 1.88 11.06; O 1.88 1.88 12.84; Pb 0.00 3.76 13.43; O 1.88 3.76 15.09; O 0.00 1.88 15.09; Ti 1.88 1.88 15.54; O 1.88 1.88 17.31; Pb 0.00 3.76 17.91; O 1.88 3.76 19.57; O 0.00 1.88 19.57; Ti 1.88 1.88 20.02; O 1.88 1.88 21.79; Pb 0.00 3.76 22.39; O 1.88 3.76 24.05; O 0.00 1.88 24.05; Ti 1.88 1.88 24.50; O 1.88 1.88 26.27; Pb 0.00 3.76 26.87; O 1.88 3.76 28.53; O 0.00 1.88 28.53; Ti 1.88 1.88 28.98; O 1.88 1.88 30.75; Pb 0.00 3.76 31.34; O 1.88 3.76 33.00; O 0.00 1.88 33.00; Ti 1.88 1.88 33.44; O 1.88 1.88 35.22; Pb 0.00 3.76 35.71; O 0.00 1.88 37.34; O 1.88 3.76 37.34; Ru 1.88 1.88 37.59; O 1.88 1.88 39.59; Sr 0.00 3.76 39.71; O 0.00 1.88 41.64; O 1.88 3.76 41.64; Ru 1.88 1.88 41.70; O 1.88 1.88 43.71; Sr 0.00 3.76 43.78"}}, "notes_on_the_results": {"doubts": ["In this stack, spin moves r²SCAN+rVV10's barriers by up to 0.167 eV (8.0% of its gap), and the voltage across the film from -2.021 to -1.835 V (by 9%).", "In this stack, in r²SCAN+rVV10 a band edge at a face is past the Fermi level, so carriers have spilled into the film. "]}, "run_times": ["r²SCAN+rVV10 relaxation of the film's bulk crystal in VASP, 2 runs (5 atoms): 538 to 588 s each on 32 vCPUs (AMD EPYC).", "r²SCAN+rVV10, PBEsol, LDA, RPBE, TASK band edges of the film's bulk crystal in VASP (5 atoms): 45 s on 32 vCPUs (AMD EPYC).", "r²SCAN+rVV10, HSE06 band edges of the film's bulk crystal in VASP (5 atoms): 416 s on 32 vCPUs (Intel Xeon).", "r²SCAN+rVV10 Berry phases and PBEsol optical permittivity of the film's bulk crystal in VASP (5 atoms): 744 s on 32 vCPUs (AMD EPYC).", "r²SCAN+rVV10 relaxation of an electrode's bulk crystal in VASP (5 atoms): 482 s on 16 vCPUs (AMD EPYC).", "search for an interface's structure with the learned potential PET-MAD, 2 runs (35 atoms): 51 to 54 s each on 8 vCPUs (AMD EPYC).", "first relaxation of a capacitor with the learned potential PET-MAD (60 atoms): 21 s on 8 vCPUs (Intel Xeon).", "r²SCAN+rVV10 relaxation of a capacitor in VASP, with steps from PET-MAD (60 atoms): 2,792 s on 32 vCPUs (AMD EPYC).", "r²SCAN+rVV10 single point of a capacitor in VASP, with Bader charges by critic2 (60 atoms): 386 s on 32 vCPUs (Intel Xeon).", "PBEsol, LDA, RPBE single points of a capacitor in VASP (60 atoms): 542 s on 32 vCPUs (AMD EPYC).", "PBEsol single point of a capacitor in VASP (60 atoms): 527 s on 32 vCPUs (Intel Xeon).", "r²SCAN+rVV10 single point of a capacitor with spin in VASP (60 atoms): 2,109 s on 32 vCPUs (AMD EPYC).", "TASK single point of a capacitor in VASP (60 atoms): 328 s on 32 vCPUs (AMD EPYC).", "r²SCAN+rVV10 band edges and Berry phase of a crystal that repeats the film's middle in VASP (5 atoms): 157 s on 32 vCPUs (AMD EPYC)."]}